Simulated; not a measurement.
{"formula": "Ba5La", "space_group": "P2/m", "property": "magnetic ground state among collinear orders", "method": {"name": "r²SCAN", "program": "dft", "known_error": "On metals with no moment on V to Ni or in an f shell in our tests, it told rightly whether a magnet has a net moment or is an antiferromagnet in 4 of 7, gave moments to 7 of 18 that have no magnetic order, and made weak magnets' moments several times too large. Its competing phases and elements may have used any of our builds. Put on one zero, their energies agreed within 0.13 meV per atom in nine of ten, but about one magnetic run in fifty ended in another state."}, "notes": ["The moments are spins alone, and a site's is that within a sphere whose radius is about 0.4 of its atom's shortest bond.", "A label such as Ba2 counts that element's sites, in the structure's order.", "r²SCAN can give a metal moments that are too large, or that the real one lacks, and can choose the wrong order."], "caution": "Some of these results are doubtful; see the notes after them.", "values": {"magnetic_order": "antiferromagnetic", "kind_of_order_is_decided_in_this_method": true, "net_moment_μB_per_formula_unit": 0.0, "site_moments_μB": {"Ba2": [0.08, -0.08], "Ba5": [0.04, -0.04], "Ba6": [0.13, -0.13]}}, "structure": {"cell": {"a": 11.365, "b": 4.733, "c": 14.154, "beta": 109.16}, "sites": [["Ba", "1a", 0, 0, 0], ["Ba", "1c", 0, 0, 0.5], ["Ba", "2m", 0.3048, 0, 0.3231], ["Ba", "2m", 0.3111, 0, 0.8196], ["Ba", "2n", 0.3348, 0.5, 0.0794], ["Ba", "2n", 0.3435, 0.5, 0.5819], ["La", "2n", 0.0068, 0.5, 0.7603]], "relaxed_in": "r²SCAN", "starting_structure": "a calculated one from the Alexandria database"}, "ground_state": {"method": "r²SCAN", "program": "dft", "energy_above_hull_meV_per_atom": 89}, "notes_on_the_results": {"notes": ["By their coarse meshes of k-points, the list's energies can be several meV off.", "The crystal's relaxation began in space group Cmmm with 6 atoms in the primitive cell, and didn't keep that symmetry.", "Spins are parallel out to 10.63 Å, and opposed in all of the Ba6–Ba6 pairs at 11.18 Å and in none of the Ba2–Ba2 pairs at 11.36 Å. The spins form (001) layers 1.1 to 11.2 Å apart, three up and three down.", "This is the lowest state found from eight collinear starts. The list's distances and energies, per magnetic atom, are from rougher runs with fewer k-points, on the structure relaxed from parallel spins. With the two compared states relaxed and with the full k-points, this state lies 8.4 meV per magnetic atom below parallel spins. The atoms that count as magnetic here are 3/10 of the Ba."]}}